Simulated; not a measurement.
{"material": "amorphous SiO₂/largely crystalline HfO₂ with an oxide layer of 50% Ca and 50% Dy", "family": "dipole layers between amorphous silica and largely crystalline hafnia", "design": {"dopant": "Ca", "codopant": "Dy", "share": 50}, "added_cations_1e14_per_cm2": {"Ca": 3.63, "Dy": 3.63}, "method": "Learned potentials made this structure. NEP89 quenched the two films, and PET-MAD relaxed them, and then, with every mass set to 25 u, melted the middle of the stack at 5000 K, held it at 3200 K for 4.5 ps, cooled it to 1400 K in 9 ps and then to 100 K, and relaxed it. r²SCAN in our DFT code at 500 eV (PAW, Γ point, dipole correction) then relaxed it for up to 12 steps, towards 0.12 eV/Å. Atoms tagged 0 stayed where the potentials put them, and those tagged 2 moved as one body. The undoped stacks' and crystalline oxides' values were calculated beforehand in our DFT code, with the same PAW files. A threshold shift is the vacuum step of a blank, which is the same stack with a layer of HfO₂, less this stack's. The learned potential is poor for open 4f shells, so it melted Y in place of Dy, and only the DFT relaxation tells the two apart. There Dy is trivalent, with its 4f electrons held in the core, so their levels are left out of the gap.", "check_against_measurements": "This method missed its check: for six elements, differences between mean shifts were 0.32 V off, where 0.25 was allowed and predicting no change gives 0.44. That supports a large change's direction, and not its size. The other quantities are unchecked. No measured shift was compared for Ca. Measured with Dy alone, in other stacks: about −0.25 V from a 1 nm cap, of which an unknown share reached the interface (Van Elshocht et al., Journal of Vacuum Science and Technology B 27, 209, 2009).", "limits": "There is no silicon channel, gate metal or fixed charge, and the layer was put at the interface by hand. The potentials have no explicit long-range electrostatics. PET-MAD's energies favour large dipoles more than r²SCAN's do, so it probably exaggerates differences between layers. The slab's free faces can set its gap. The melt's height is fixed by an assumed volume for each oxide, which the added thickness mostly repeats.", "note": "This is one small glass. Its step scatters from glass to glass by 0.6 to 1.2 V, depending on the layer, so only the mean of many is a prediction. A state's shares are as our DFT code divides it among the atoms, and another division would give other shares.", "caution": "Some of these results are doubtful; see the notes after them.", "zero_of_the_shifts": "The blank only adds HfO₂ to HfO₂, which should shift nothing, yet its vacuum step lies 0.26 ± 0.05 V from that of the stack with no layer, for an unknown cause. So the zero of these shifts is unsure by about that much, and those from the blank were mostly more negative than the measured ones.", "threshold_shift_of_all_cells_V": {"mean": -0.68, "standard_error": 0.082, "cells": 128, "mean_from_the_stack_with_no_layer": -0.415}, "r2SCAN": {"vacuum_step_hafnia_less_silica_eV": -1.462, "slab_gap_eV": 4.371, "highest_filled_state_shares": {"Si": 0.02, "O": 0.95, "Hf": 0.02, "Dy": 0.01, "Ca": 0.01}, "lowest_empty_state_shares": {"Si": 0.0, "O": 0.44, "Hf": 0.44, "Dy": 0.01, "Ca": 0.1}, "threshold_shift_V": -0.143, "largest_force_left_eV_per_angstrom": 0.079, "dopants": {"Ca": {"effective_coordination_number": 5.21, "oxygen_bond_angstrom": 2.355, "share_of_its_oxygens_on_Si": 0.58, "share_of_its_oxygens_on_Hf": 0.58}, "Dy": {"effective_coordination_number": 5.43, "oxygen_bond_angstrom": 2.274, "share_of_its_oxygens_on_Si": 0.55, "share_of_its_oxygens_on_Hf": 0.5}}, "Si_O_Si_bridges": 41, "oxygens_on_one_Si": 14, "O_O_bonds": 0}, "structure_from_the_learned_potentials": {"cell_angstrom": [10.5, 10.5, 29.0], "elements": "Si Si O O Si O O Si O Si Si Si O O O O Si Si O O O O Si O O O O O Si O Si O O O O O Si O Si O Si O O O O O O O O O Si O Si Si Si Si O Si O O O O O Si Si O O O O O O Si O Hf O Hf O O O O O O O O O Hf O Hf Hf O O O O O O Hf Hf O Hf Hf O O O O O O Hf Hf O Hf Hf Hf O O Hf O Hf O O Hf O Hf O O Hf Hf O Hf O O O O O O Hf O O O O Hf O Hf O O Dy O Dy O O O Ca O Ca Dy Ca O Ca O O Dy O O", "tags": "011000010001101000101101010110100101011010111000000101110001111011010101222121111121211212211212111121122221112122212222222212112221112211221111111111111111111111", "positions_angstrom": [[4.136, 7.156, 6.348], [9.324, 7.899, 13.408], [7.854, 2.235, 10.936], [8.192, 3.64, 8.667], [0.783, 10.255, 6.0], [3.46, 0.611, 9.033], [5.888, 6.121, 8.567], [1.032, 5.864, 12.874], [10.328, 5.417, 7.945], [1.398, 2.364, 6.494], [1.23, 7.497, 5.92], [4.854, 5.819, 15.176], [0.655, 1.481, 14.29], [1.045, 3.868, 6.07], [2.76, 2.824, 10.135], [9.166, 0.664, 8.866], [3.33, 0.616, 7.425], [4.938, 7.411, 8.964], [4.146, 3.122, 13.502], [4.761, 0.127, 6.886], [6.413, 3.647, 12.44], [0.007, 5.566, 11.664], [5.347, 4.935, 7.545], [3.009, 0.738, 11.847], [4.253, 4.158, 8.454], [8.613, 7.654, 14.86], [7.31, 9.97, 7.102], [1.553, 6.565, 9.706], [9.184, 6.233, 11.038], [4.71, 5.647, 6.229], [8.604, 3.455, 10.191], [0.608, 2.029, 7.875], [0.932, 1.259, 5.365], [1.055, 0.778, 10.204], [3.703, 7.352, 7.907], [4.35, 4.636, 11.217], [5.804, 9.42, 7.17], [5.353, 2.452, 10.299], [4.958, 4.305, 12.723], [8.168, 1.87, 6.72], [10.464, 1.582, 9.278], [9.794, 10.191, 6.597], [3.134, 1.415, 15.392], [6.016, 1.036, 12.544], [2.437, 6.286, 12.208], [0.265, 6.257, 5.476], [1.03, 7.616, 7.549], [5.348, 8.243, 6.102], [2.071, 10.156, 7.019], [5.714, 8.797, 8.674], [7.937, 3.423, 7.093], [10.125, 2.895, 10.162], [8.584, 0.428, 7.344], [2.699, 1.211, 10.354], [4.193, 3.576, 9.996], [2.512, 7.246, 10.845], [6.418, 3.913, 6.916], [10.377, 4.962, 6.383], [2.784, 7.264, 5.492], [4.1, 7.37, 10.371], [1.829, 8.616, 11.315], [8.287, 4.926, 10.785], [5.183, 5.69, 13.565], [0.256, 6.779, 8.714], [6.376, 2.267, 11.578], [8.541, 7.244, 12.144], [2.973, 2.084, 6.796], [9.496, 7.12, 9.686], [0.846, 8.879, 5.149], [3.265, 6.159, 15.293], [8.918, 4.305, 6.138], [1.701, 0.709, 15.22], [3.583, 0.404, 23.787], [10.203, 7.402, 22.323], [6.069, 2.152, 22.023], [8.461, 5.744, 19.609], [6.066, 5.651, 22.03], [4.55, 7.456, 20.072], [4.544, 9.557, 14.412], [7.515, 0.507, 19.545], [4.804, 5.711, 18.133], [9.633, 9.465, 13.315], [0.817, 9.15, 22.031], [9.948, 5.72, 18.14], [0.815, 5.653, 22.036], [0.594, 7.443, 18.507], [10.463, 2.201, 18.479], [2.29, 2.153, 23.415], [4.8, 1.0, 14.141], [8.831, 3.901, 23.792], [8.792, 2.157, 21.827], [9.818, 9.213, 18.141], [9.974, 0.341, 20.22], [3.545, 2.159, 21.831], [8.032, 1.964, 17.503], [10.202, 3.902, 22.32], [4.045, 2.157, 19.628], [1.7, 8.939, 19.273], [0.827, 4.137, 18.594], [8.72, 2.231, 19.615], [6.067, 9.151, 22.028], [0.981, 7.555, 16.555], [10.009, 4.012, 20.2], [3.543, 9.15, 21.834], [3.581, 3.901, 23.789], [8.789, 5.651, 21.835], [2.289, 5.651, 23.42], [3.629, 9.308, 19.642], [4.218, 8.815, 17.78], [8.432, 9.2, 19.687], [2.288, 9.15, 23.418], [0.763, 0.277, 18.67], [8.831, 0.404, 23.782], [8.83, 7.402, 23.793], [7.538, 9.15, 23.416], [9.829, 7.426, 20.157], [10.206, 0.402, 22.314], [6.39, 3.9, 23.841], [3.54, 5.651, 21.833], [7.54, 2.153, 23.412], [3.58, 7.401, 23.788], [4.955, 0.402, 22.317], [6.392, 0.404, 23.841], [1.14, 3.9, 23.847], [3.714, 5.454, 19.683], [7.538, 5.65, 23.418], [7.61, 3.884, 19.382], [6.541, 0.678, 17.589], [1.142, 0.403, 23.841], [1.14, 7.404, 23.851], [6.39, 7.402, 23.844], [1.863, 6.002, 19.096], [4.863, 0.314, 20.196], [0.994, 4.762, 14.022], [4.952, 3.901, 22.316], [8.792, 9.148, 21.833], [4.889, 3.903, 20.277], [6.236, 0.754, 15.584], [0.818, 2.154, 22.028], [4.952, 7.4, 22.317], [5.242, 2.109, 18.052], [5.914, 7.391, 18.15], [5.535, 7.152, 15.903], [2.668, 3.598, 19.127], [3.243, 8.272, 15.729], [2.607, 0.761, 19.155], [10.122, 5.655, 15.668], [8.565, 4.24, 15.843], [1.793, 9.674, 14.638], [7.005, 9.162, 17.619], [10.19, 9.174, 15.74], [0.893, 4.007, 16.628], [6.624, 8.887, 15.036], [6.81, 4.049, 17.165], [9.789, 2.421, 16.006], [0.273, 7.132, 13.671], [2.722, 3.799, 15.164], [7.405, 6.054, 17.857], [7.267, 7.544, 19.812], [1.112, 10.213, 12.434], [5.163, 4.382, 15.814], [0.894, 0.462, 16.648]]}, "structure_after_r2SCAN": {"cell_angstrom": [10.5, 10.5, 29.0], "elements": "Si Si O O Si O O Si O Si Si Si O O O O Si Si O O O O Si O O O O O Si O Si O O O O O Si O Si O Si O O O O O O O O O Si O Si Si Si Si O Si O O O O O Si Si O O O O O O Si O Hf O Hf O O O O O O O O O Hf O Hf Hf O O O O O O Hf Hf O Hf Hf O O O O O O Hf Hf O Hf Hf Hf O O Hf O Hf O O Hf O Hf O O Hf Hf O Hf O O O O O O Hf O O O O Hf O Hf O O Dy O Dy O O O Ca O Ca Dy Ca O Ca O O Dy O O", "tags": "011000010001101000101101010110100101011010111000000101110001111011010101222121111121211212211212111121122221112122212222222212112221112211221111111111111111111111", "positions_angstrom": [[4.136, 7.156, 6.348], [9.102, 8.06, 13.179], [7.842, 2.304, 11.0], [8.192, 3.64, 8.667], [0.783, 10.255, 6.0], [3.46, 0.611, 9.033], [5.888, 6.121, 8.567], [0.882, 6.016, 12.76], [10.328, 5.417, 7.945], [1.398, 2.364, 6.494], [1.23, 7.497, 5.92], [4.611, 6.127, 14.957], [0.344, 1.64, 13.922], [1.045, 3.868, 6.07], [2.756, 2.846, 10.126], [9.166, 0.664, 8.866], [3.33, 0.616, 7.425], [4.938, 7.411, 8.964], [3.959, 3.312, 13.35], [4.761, 0.127, 6.886], [6.315, 3.742, 12.448], [-0.098, 5.66, 11.534], [5.347, 4.935, 7.545], [3.008, 0.828, 11.879], [4.253, 4.158, 8.454], [8.374, 7.91, 14.624], [7.31, 9.97, 7.102], [1.548, 6.587, 9.695], [9.06, 6.29, 10.92], [4.71, 5.647, 6.229], [8.587, 3.485, 10.193], [0.608, 2.029, 7.875], [0.932, 1.259, 5.365], [1.064, 0.824, 10.186], [3.703, 7.352, 7.907], [4.314, 4.753, 11.108], [5.804, 9.42, 7.17], [5.353, 2.525, 10.281], [4.864, 4.459, 12.633], [8.168, 1.87, 6.72], [10.447, 1.611, 9.268], [9.794, 10.191, 6.597], [2.795, 1.654, 15.124], [5.923, 1.112, 12.485], [2.33, 6.399, 12.171], [0.265, 6.257, 5.476], [1.03, 7.616, 7.549], [5.348, 8.243, 6.102], [2.071, 10.156, 7.019], [5.714, 8.797, 8.674], [7.937, 3.423, 7.093], [10.107, 2.914, 10.165], [8.584, 0.428, 7.344], [2.706, 1.242, 10.342], [4.175, 3.616, 9.974], [2.495, 7.326, 10.804], [6.418, 3.913, 6.916], [10.377, 4.962, 6.383], [2.784, 7.264, 5.492], [4.092, 7.414, 10.364], [1.83, 8.728, 11.201], [8.189, 4.96, 10.726], [5.054, 5.893, 13.388], [0.256, 6.779, 8.714], [6.343, 2.362, 11.583], [8.344, 7.303, 11.964], [2.973, 2.084, 6.796], [9.446, 7.174, 9.591], [0.846, 8.879, 5.149], [3.02, 6.448, 15.006], [8.918, 4.305, 6.138], [1.359, 0.97, 14.955], [3.236, 0.801, 23.489], [9.856, 7.798, 22.025], [5.722, 2.549, 21.725], [8.141, 6.076, 19.328], [5.72, 6.048, 21.732], [4.236, 7.848, 19.801], [4.167, 9.693, 14.108], [7.187, 0.865, 19.264], [4.336, 6.206, 17.788], [9.41, 9.611, 12.97], [0.471, 9.547, 21.733], [9.622, 6.079, 17.843], [0.469, 6.049, 21.739], [0.277, 7.801, 18.261], [10.14, 2.56, 18.232], [1.943, 2.549, 23.117], [4.349, 1.13, 13.748], [8.485, 4.297, 23.494], [8.446, 2.554, 21.53], [9.526, 9.565, 17.85], [9.649, 0.698, 19.924], [3.198, 2.556, 21.533], [7.719, 2.235, 17.14], [9.856, 4.299, 22.022], [3.749, 2.55, 19.308], [1.407, 9.308, 18.967], [0.506, 4.489, 18.346], [8.388, 2.547, 19.324], [5.721, 9.548, 21.73], [0.691, 7.863, 16.313], [9.665, 4.408, 19.921], [3.197, 9.547, 21.537], [3.234, 4.298, 23.492], [8.443, 6.048, 21.537], [1.942, 6.047, 23.122], [3.321, 9.702, 19.35], [3.986, 9.238, 17.505], [8.098, 9.554, 19.365], [1.942, 9.547, 23.12], [0.452, 0.647, 18.385], [8.485, 0.801, 23.484], [8.483, 7.798, 23.495], [7.191, 9.547, 23.118], [9.492, 7.802, 19.869], [9.859, 0.799, 22.017], [6.044, 4.297, 23.543], [3.193, 6.048, 21.535], [7.193, 2.549, 23.114], [3.233, 7.798, 23.49], [4.609, 0.799, 22.019], [6.046, 0.8, 23.543], [0.793, 4.297, 23.549], [3.372, 5.844, 19.387], [7.191, 6.047, 23.12], [7.302, 4.198, 19.079], [6.199, 0.98, 17.259], [0.796, 0.8, 23.543], [0.793, 7.8, 23.553], [6.043, 7.799, 23.546], [1.498, 6.353, 18.89], [4.54, 0.713, 19.909], [0.776, 4.946, 13.924], [4.605, 4.298, 22.018], [8.445, 9.545, 21.535], [4.572, 4.306, 19.967], [5.796, 0.914, 15.312], [0.471, 2.55, 21.73], [4.606, 7.796, 22.019], [4.96, 2.47, 17.75], [5.621, 7.75, 17.899], [5.279, 7.48, 15.64], [2.37, 3.975, 18.803], [2.955, 8.528, 15.545], [2.302, 1.142, 18.835], [9.886, 5.96, 15.464], [8.3, 4.563, 15.571], [1.474, 9.9, 14.476], [6.776, 9.487, 17.4], [9.853, 9.472, 15.523], [0.607, 4.301, 16.404], [6.297, 9.181, 14.645], [6.577, 4.315, 16.873], [9.506, 2.746, 15.628], [0.068, 7.319, 13.457], [2.555, 4.059, 15.08], [7.036, 6.341, 17.614], [6.949, 7.884, 19.551], [0.911, 10.266, 12.287], [4.862, 4.698, 15.638], [0.511, 0.842, 16.362]]}, "notes_on_the_results": {"known_limit": "Where our DFT code holds a lanthanide's 4f shell in the core, it uses pslibrary's PAW files with an added f projector. That projector was set by agreement with VASP, so a repeat in VASP isn't wholly independent. "}, "run_times": ["melt and quench of 2 cells with the learned potential PET-MAD, 64 runs (162 atoms): 2,986 to 5,353 s each on 4 vCPUs (AMD EPYC, Intel Xeon).", "r²SCAN relaxation in our DFT code, 128 runs (162 atoms): 137 to 1,012 s each on 16 vCPUs (AMD EPYC, Intel Xeon).", "HSE06 single point in our DFT code, 4 runs (162 atoms): 480 to 729 s each on 16 vCPUs (AMD EPYC)."]}